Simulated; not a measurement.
{"formula": "LiAcBe2H8", "space_group": "P-3", "property": "spin–orbit splittings at the band edges", "method": {"name": "r²SCAN with spin–orbit coupling", "program": "dft", "known_error": "In our tests on 11 semiconductors with no atom heavier than tellurium, r²SCAN's split-off energies were typically 5% under the measured ones (in Carrier and Wei, arXiv:cond-mat/0403409), while its gaps are usually too narrow, and its spin splittings have had only one test against measurement (Sakano et al., arXiv:1205.3005)."}, "notes": ["The bands, and so the gap, were made self-consistent with spin–orbit coupling, with no atom moved.", "The crystal has an inversion, which with time reversal keeps every level twofold, so no band's spins are split.", "Coordinates of k are in the reciprocal axes of the conventional cell.", "The remaining notes are on the crystal's structure and ground state.", "The gap in r²SCAN is typically 20 to 30% too narrow, by our tests."], "values": {"r²SCAN_gap_without_the_coupling_eV": 4.17, "r²SCAN_gap_with_the_coupling_eV": 4.09, "valence_top_at": "near k = (0.16, 0.11, 0.46)", "conduction_bottom_at": "A", "valence_spin_splitting_meV": 0, "valence_spin_splitting_coefficient_α_eV_Å": 0, "conduction_spin_splitting_meV": 0, "conduction_spin_splitting_coefficient_α_eV_Å": 0}, "structure": {"cell": {"a": 4.604, "c": 6.828}, "sites": [["Li", "1a", 0, 0, 0], ["Ac", "1b", 0, 0, 0.5], ["Be", "2d", "1/3", "2/3", 0.2409], ["H", "2d", "1/3", "2/3", 0.4626], ["H", "6g", 0.0717, 0.3385, 0.1981]], "relaxed_in": "r²SCAN", "starting_structure": "a calculated one from the Alexandria database"}, "ground_state": {"method": "r²SCAN", "program": "dft", "energy_above_hull_meV_per_atom": 13, "magnetic_order": "none"}, "notes_on_the_results": {"notes": ["Without the coupling, neither edge is a threefold level that lies clear of the other bands, so no split-off energy is given."]}, "run_times": {"this_property": ["r²SCAN+SOC single point with band energies (12 atoms, 81 k-points, with a search for the band edges over many further k-points): 32 s on 16 vCPUs (Intel Xeon)."]}}